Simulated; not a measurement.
{"formula": "CrNbSe4", "space_group": "P-6m2", "property": "electric field gradients and quadrupole couplings", "method": {"name": "r²SCAN+rVV10", "program": "dft", "known_error": "In our tests on 74 crystals, none a known magnet or with a U, 83 quadrupole couplings lay typically 10% from the measured ones, but small ones can be far off, and in four salts with nearly degenerate d orbitals Fe's Mössbauer splittings were mostly 1.6 to 3 times too large."}, "notes": ["The gradients are for atoms at rest. Vzz is the tensor's principal value of largest size. A coupling is the size of eQVzz/h, for the isotope's tabulated quadrupole moment Q (Stone, IAEA, INDC(NDS)-0833, 2021). A site's number counts its element's sites in the structure's order.", "The remaining notes are on the crystal's structure and ground state.", "Without a U, r²SCAN+rVV10 can turn an insulating sulfide or selenide with moments into a metal, as r²SCAN did GaV₄S₈ in our tests, though most such metals had no gap in HSE06 either.", "r²SCAN+rVV10 can give a metal moments that are too large, or that the real one lacks, and can choose the wrong order."], "caution": "Some of these results are doubtful; see the notes after them.", "structure": {"cell": {"a": 3.419, "c": 12.787}, "sites": [["Cr", "1a", 0, 0, 0], ["Nb", "1d", "1/3", "2/3", 0.5], ["Se", "2g", 0, 0, 0.3682], ["Se", "2h", "1/3", "2/3", 0.12]], "relaxed_in": "r²SCAN+rVV10", "starting_structure": "a calculated one from the Open Quantum Materials Database"}, "values": {"sites": {"Cr": {"Vzz_1e21_V_per_m2": -4.81, "asymmetry": 0.44, "isotope": "53Cr", "quadrupole_coupling_size_MHz": 17.4, "highest_NQR_line_MHz": 9.0}, "Nb": {"Vzz_1e21_V_per_m2": -7.67, "asymmetry": 0.04, "Vzz_axis": "along c", "isotope": "93Nb", "quadrupole_coupling_size_MHz": 59.3, "highest_NQR_line_MHz": 9.88}, "Se1": {"Vzz_1e21_V_per_m2": -5.7, "asymmetry": 0.04}, "Se2": {"Vzz_1e21_V_per_m2": -10.0, "asymmetry": 0.14}}}, "ground_state": {"method": "r²SCAN+rVV10", "program": "dft", "energy_above_hull_meV_per_atom": 112, "magnetic_order": "antiferromagnetic"}, "notes_on_the_results": {"notes": ["By Löwdin's projections, Nb's d orbitals hold 4.10 electrons, and dxy + dx²−y² − (dxz + dyz)/2 − dz² is −0.04, with z along the axis of Vzz. These counts move charge from anions to cations, so they compare only between sites with like neighbours, and to about 0.03 electron. A positive imbalance makes Vzz more positive, but uneven p orbitals, which aren't counted, often outweigh it.", "At Cr, Se1 and Se2, a coarser mesh of k-points may change the gradient by up to a quarter, or by 0.04 × 10²¹ V/m² where it is small.", "The gradients are those of the magnetic state, whose order, uneven filling of the orbitals or slight distortion can give a site a gradient or an asymmetry that the structure's symmetry forbids. Where it makes a site's atoms differ, the largest is given. Vzz runs from −4.81 to −4.57 at Cr, from −5.70 to −5.07 at Se1 and from −10.0 to −9.2 at Se2. An NQR line leaves out the hyperfine field of that order, which would split it.", "The remaining notes are on the crystal's structure and ground state.", "In its magnetic order, a distortion shifts atoms by up to 0.03 Å, which is averaged out in the structure that is given."]}, "run_times": {"this_property": ["r²SCAN+rVV10 single point with electric field gradients, 2 runs (24 atoms, spin-polarised): 5.7 min (192 k-points) and 23 min (400 k-points) on 16 vCPUs (AMD EPYC).", "r²SCAN+rVV10 single point (24 atoms, 400 k-points, spin-polarised): 20 min on 16 vCPUs (AMD EPYC).", "Together these used 13 vCPU-hours."]}}